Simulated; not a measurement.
{"formula": "AgMnPdO4", "space_group": "Imma", "property": "lattice thermal conductivity", "of": {"temperature_K": 600}, "method": {"name": "the phonons' Boltzmann equation with three-phonon, four-phonon and isotope scattering but none by spins, and wave-like tunnelling between branches, on forces from r²SCAN+U", "program": "The DFT code, phono3py 4.13 and FourPhonon 1.3, with our own scripts for the force constants", "known_error": "In our test of r²SCAN near 300 K on 7 crystals with such strongly damped phonons, it was typically a factor of 1.4 from the measured value, and mostly too low. None of those was a metal or a magnet, or held hydrogen."}, "notes": ["The crystal is taken as perfectly ordered, and any mixing of its elements on one kind of site, as in a solid solution, would usually lower the conductivity, and greatly if their masses differ widely.", "The conductivity is a mean over directions, for the perfect lattice as it is at 0 K, whether or not that survives to this temperature.", "The force constants were fitted to the forces in 100 randomly displaced supercells, with Born charges found by perturbation theory with PBEsol+U, on the crystal as relaxed in that, with a U of 3.9 eV on Mn.", "The forces are those of the antiferromagnetic state that was calculated, at 0 K. Heat that the spins carry is left out, and so is their scattering of phonons. That scattering would lower the lattice's part, above all where the spins are disordered. In our test at 300 K, MnF₂, MnO and MnTe, and NiO and Fe₂O₃ with a U, came out at 0.7 to 1.4 times their measured conductivities, but Cr₂O₃ at 3.4 times.", "The strongest bonds set the cubic forces' share, which says little of a loosely held atom.", "The carriers' medians are weighted by the heat that each mode carries, and that of the free path needn't be the product of the other two. These medians follow whichever modes still carry the heat, so more scattering can raise them.", "Branches are counted from the lowest at each wavevector.", "The phonons' mesh has 630 wavevectors, and a listed mode's share of the heat is that of all its equivalent wavevectors together. The modes nearest Γ also stand for the longer waves that the mesh misses, so their shares, and those of the lowest frequencies, depend on the mesh.", "Tunnelling between branches is in the conductivity, and is left out of the shares of the heat and of the medians.", "The heat capacity and the diffusivity too are the vibrations' alone.", "Wavevectors q are in the reciprocal axes of the conventional cell.", "The remaining notes are on the crystal's structure and ground state.", "In our tests on oxides, the gap in r²SCAN with a U missed measured ones by 0.5 eV on average, and was about as often too wide as too narrow.", "r²SCAN+U can choose the wrong magnetic order, or give one to a crystal that really has none."], "caution": "Some of these results are doubtful; see the notes after them.", "values": {"conductivity_W_per_m_K": 2.5, "conductivity_by_axis_W_per_m_K": {"a": 2.5, "b": 3.2, "c": 1.8}, "isotopically_pure_conductivity_W_per_m_K": 2.5, "conductivity_in_100_nm_grains_W_per_m_K": 2.2, "conductivity_by_axis_within_one_100_nm_grain_W_per_m_K": {"a": 2.2, "b": 2.8, "c": 1.5}, "frequency_below_which_heat_is_carried_in_100_nm_grains_cm-1": {"50%": 88, "90%": 347}, "percent_of_heat_by_the_lowest_three_branches_in_100_nm_grains": 48, "lattice_thermal_diffusivity_mm2_per_s": 0.77, "isochoric_heat_capacity_MJ_per_m3_K": 3.2, "heat_carriers": {"median_free_path_nm": 4.8, "median_speed_km_per_s": 2.3, "median_lifetime_ps": 2.5, "percent_of_heat_capacity_that_carries_half_the_heat": 2.2}, "frequency_below_which_heat_is_carried_cm-1": {"50%": 61, "90%": 316}, "percent_of_heat_by_frequency_cm-1": {"0 to 50": 39, "50 to 100": 19, "100 to 150": 9, "150 to 200": 11, "200 to 250": 5, "250 to 300": 6, "300 to 350": 3, "350 to 400": 2, "400 to 450": 0, "450 to 500": 3, "over 500": 3}, "percent_of_heat_by_branch": {"1": 15, "2": 21, "3": 20, "4": 1, "5": 1, "6": 0, "7 to 42": 41}, "modes_that_carry_the_most_heat": [{"branch": 3, "at": "q = (0, 0, 1/5)", "equivalent_wavevectors": 2, "frequency_cm-1": 39, "speed_km_per_s": 5.3, "lifetime_ps": 17, "percent_of_heat": 3.5}, {"branch": 3, "at": "q = (0, 1/7, 0)", "equivalent_wavevectors": 2, "frequency_cm-1": 44, "speed_km_per_s": 5.4, "lifetime_ps": 14, "percent_of_heat": 3.3}, {"branch": 3, "at": "q = (1/9, 0, 0)", "equivalent_wavevectors": 2, "frequency_cm-1": 33, "speed_km_per_s": 4.8, "lifetime_ps": 23, "percent_of_heat": 3.2}, {"branch": 3, "at": "q = (1/9, 1/7, 0)", "equivalent_wavevectors": 4, "frequency_cm-1": 50, "speed_km_per_s": 4.9, "lifetime_ps": 8.8, "percent_of_heat": 2.6}, {"branch": 3, "at": "q = (0, 1/7, 1/5)", "equivalent_wavevectors": 4, "frequency_cm-1": 59, "speed_km_per_s": 4.9, "lifetime_ps": 6.4, "percent_of_heat": 1.9}, {"branch": 2, "at": "q = (0, 1/7, 0)", "equivalent_wavevectors": 2, "frequency_cm-1": 21, "speed_km_per_s": 2.6, "lifetime_ps": 32, "percent_of_heat": 1.7}, {"branch": 2, "at": "q = (0, 0, 1/5)", "equivalent_wavevectors": 2, "frequency_cm-1": 19, "speed_km_per_s": 2.5, "lifetime_ps": 35, "percent_of_heat": 1.6}, {"branch": 2, "at": "q = (1/9, 1/7, 0)", "equivalent_wavevectors": 4, "frequency_cm-1": 27, "speed_km_per_s": 2.7, "lifetime_ps": 16, "percent_of_heat": 1.4}], "heat_capacity_weighted_anharmonic_linewidth_percent_of_frequency": 4.3, "cubic_forces_at_classical_thermal_displacements_percent_of_harmonic": 23, "four_phonon_percent_of_heat_carrying_phonons_scattering": 12, "tunnelling_percent_of_conductivity": 18}, "structure": {"cell": {"a": 5.892, "b": 6.247, "c": 9.224}, "sites": [["Ag", "4e", 0, 0.25, 0.6482], ["Mn", "4c", 0.25, 0.25, 0.25], ["Pd", "4a", 0, 0, 0], ["O", "8h", 0, 0.0461, 0.219], ["O", "8i", 0.2189, 0.25, 0.0096]], "relaxed_in": "r²SCAN+U (U = 1.7 eV on Mn)", "starting_structure": "a calculated one from the Alexandria database"}, "ground_state": {"method": "r²SCAN+U", "program": "dft", "energy_above_hull_meV_per_atom": 63, "magnetic_order": "antiferromagnetic"}, "notes_on_the_results": {"notes": ["The conductivity would be 11% higher without four-phonon scattering, and 1% lower in the relaxation-time approximation.", "Our own correction for the longest sound waves, which phono3py's mesh samples poorly, gives 9% of the conductivity.", "The grains' walls are taken to scatter every phonon. The conductivity in grains includes 0.45 W/(m K) of tunnelling, which was calculated again with the walls' scattering added to the modes' widths. The values by axis within one grain include tunnelling.", "Tunnelling isn't calculated again for the mean values without four-phonon scattering and with one isotope of each element, but is held at 0.45 W/(m K).", "By the fitted force constants, the lowest optical mode at Γ is 82 cm⁻¹, moving the atoms mostly along a, with 97% of its kinetic energy on Ag; and the lowest mode of the waves that double the cell, at q = (0, 1/2, 1/2), is 44 cm⁻¹, moving the atoms mostly along a, with 53% of its kinetic energy on Ag, 18% on Mn, 14% on Pd and 14% on O. A mode can be low because its atoms are heavy, so these shares needn't show which atom is held most loosely.", "At 600 K its phonons are strongly damped. Heat then also shifts their frequencies, which is left out, and can change the value by a third or more.", "A separate calculation of its harmonic spectrum, by frozen waves, found no imaginary mode at its own wavevectors."]}, "run_times": {"this_property": ["Drawing of randomly displaced supercells: 2 s on 4 vCPUs (AMD EPYC).", "r²SCAN+U single point, 104 runs (spin-polarised): from 40 s (42 atoms, 36 k-points) to 6.2 min (70 atoms, 32 k-points) on 16 vCPUs (AMD EPYC), summing to 2.6 h.", "PBEsol+U single point, 4 runs (14 atoms, spin-polarised): from 10 s (32 k-points, light settings) to 18 s (72 k-points) on 4 vCPUs (AMD EPYC), summing to 54 s.", "PBEsol+U single point, 2 runs (14 atoms, spin-polarised): 12 s (256 k-points) and 15 s (240 k-points) on 16 vCPUs (AMD EPYC).", "PBEsol+U search for the lowest filling of the orbitals, 2 runs (14 atoms, 16 k-points, spin-polarised, light settings): 6 to 11 s each on 4 vCPUs (AMD EPYC).", "PBEsol+U relaxation (14 atoms, 5×5×5 k-mesh, spin-polarised, 6 steps): 15 s on 16 vCPUs (AMD EPYC).", "PBEsol+U single point with band energies, 3 runs (14 atoms, 240 k-points, spin-polarised): from 14 s (bands at 68 k-points) to 19 s (bands at 241 k-points) on 16 vCPUs (AMD EPYC), summing to 47 s.", "PBEsol+U DFPT permittivity and Born charges with their ground state (14 atoms, 240 k-points, further k-points of its own for the field's response, spin-polarised): 1.8 min on 16 vCPUs (AMD EPYC).", "phono3py and FourPhonon, phonon Boltzmann transport with three-phonon scattering and randomly sampled four-phonon processes, after a fit of force constants to given forces (14 atoms, 630 three-phonon q-points): 5.4 min on 16 vCPUs (AMD EPYC).", "Together these used 43 vCPU-hours."]}}